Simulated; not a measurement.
{"formula": "Y3Te2", "space_group": "R-3m", "property": "magnetic ground state among collinear orders", "method": {"name": "r²SCAN+rVV10", "program": "dft", "known_error": "On metals with no moment on V to Ni or in an f shell in our tests, it told rightly whether a magnet has a net moment or is an antiferromagnet in 4 of 7, gave moments to 7 of 18 that have no magnetic order, and made weak magnets' moments several times too large. Its competing phases and elements may have used any of our builds. Put on one zero, their energies agreed within 0.13 meV per atom in nine of ten, but about one magnetic run in fifty ended in another state."}, "notes": ["The moments are spins alone, and a site's is that within a sphere whose radius is about 0.4 of its atom's shortest bond.", "A label such as Y2 counts that element's sites, in the structure's order.", "The values with spin–orbit coupling rest on a further run, with no atom moved and the spins started along c. All the others leave it out."], "caution": "Some of these results are doubtful; see the notes after them.", "structure": {"cell": {"a": 4.103, "c": 31.622}, "sites": [["Y", "3a", 0, 0, 0], ["Y", "6c", 0, 0, 0.2097], ["Te", "6c", 0, 0, 0.3938]], "relaxed_in": "r²SCAN+rVV10", "starting_structure": "a calculated one from the Alexandria database"}, "values": {"magnetic_order": "antiferromagnetic", "kind_of_order_is_decided_in_this_method": false, "net_moment_μB_per_formula_unit": 0.0, "site_moments_μB": {"Y2": [0.16, -0.16]}, "with_spin_orbit": {"sizes_of_spin_moments_μB": {"Y": {"from": 0.0, "to": 0.16}}}, "without_it_on_the_same_k_points": {"sizes_of_spin_moments_μB": {"Y": {"from": 0.0, "to": 0.16}}}, "list_of_orders": [{"order": "the ground state's order (spins opposed in all of the Y2–Y2 pairs at 8.17 Å)", "energy_meV_per_magnetic_atom": -0.2}, {"order": "parallel spins", "energy_meV_per_magnetic_atom": 0}, {"order": "no moments", "energy_meV_per_magnetic_atom": 13.5}]}, "ground_state": {"method": "r²SCAN+rVV10", "program": "dft", "energy_above_hull_meV_per_atom": 74}, "notes_on_the_results": {"notes": ["By their coarse meshes of k-points, the list's energies can be several meV off.", "The crystal lies 74 meV per atom above another structure of this formula, one from Alexandria in space group Pnma.", "The magnetic order is undecided, since the lowest states are too close to rank with confidence. One of them has a net moment of 0.8 μB per formula unit, and the values are for another. Spins are parallel out to 7.11 Å, and opposed in all of the Y2–Y2 pairs at 8.17 Å and in none at 8.21 Å. The spins form (001) layers 2.7 to 7.8 Å apart, two up and two down. DFT often gives a metal weak moments that the real one lacks, so this one's may not be real.", "This is the lowest state found from ten collinear starts. The list's distances and energies, per magnetic atom, are from rougher runs with fewer k-points, on the structure relaxed from parallel spins. With the full k-points, and relaxed only where that promised a gain, this state lies 0.6 meV per magnetic atom below parallel spins. Relaxing this order promised next to no gain, so its structure is the one to which the parallel start relaxed. The atoms that count as magnetic here are 2/3 of the Y."]}}